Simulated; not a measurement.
{"step": "Al(CH2CHCH2)(CH3)* → Al(CH3)* + CH2CHCH2*", "face": "CoAl(110)", "about": "Part of a network of reactions for the thermal atomic layer deposition of CoAl on itself. The slab was cut from the crystal at rev-vdW-DF2's lattice (a = 2.839 Å), and is 6.2 Å thick, with its lowest 50% of atoms held and Al and Co outermost. It's the face that NiAl and RhAl have lowest in rev-vdW-DF2, and its surface energy is 5% above that of CoAl's own lowest, (210), at the middle of the film's range of chemical potentials. In rev-vdW-DF2's tests of this slab with Cl, CO and an adatom, a finer k-mesh than the energies' moved an energy of adsorption by up to 0.02 eV (0.8%), a wider cell (where the site was the same) by 0.006 eV (0.3%), and more held layers by 0.04 eV (1.9%), where the percentages are of those energies' mean size. The clean slab has no moment in rev-vdW-DF2, but r²SCAN+rVV10 has a magnetic state that is 41 meV an atom lower, which isn't used.", "method": "Plane-wave PAW DFT in our DFT code. rev-vdW-DF2 made the structures and vibrations, from starts that learned potentials proposed, and r²SCAN+rVV10, optB88-vdW and RPBE are single points on those structures. optB88-vdW is close kin to rev-vdW-DF2, so their agreement shows little, and RPBE has no dispersion, so it binds large fragments too weakly. A star marks what is adsorbed. Each fragment is alone in its cell on a clean face, where a film that grows is crowded and rough. Energies are electronic, with no zero-point energy unless they say so. The slab is Al32Co32, with its lowest 32 atoms held, in a cell of 0.91 nm² by 22.5 Å, with a dipole correction. Its k-mesh is 2×2 shifted for structures and 3×3 shifted for energies, which are extrapolated from a Gaussian smearing of 0.2 eV. Each energy had a search for lower electronic states. rev-vdW-DF2's also tested for a magnet, and the other methods have spin only where it found one. Wavenumbers are with the slab held still, so by the reduced mass the stretch of a bond to one of its atoms is too low, by up to about half where that atom is much the lighter. Reactants and products are each at their lowest found, and apart, from runs that aren't among those timed here. Atoms count as bonded within 1.22 times the sum of their covalent radii plus 0.1 Å, and hollows of different stacking aren't told apart.", "search": "The learned potential PET-MAD began 32 scans, and refined the lowest, which it also tried at 24 other places. Another learned potential climbed from 32 copies of the lowest tops. DFT tried 4 of the lowest paths, and a lower one may exist. Moves between sites and conformers are taken to be faster than the step. One calculator jumped between all these structures, which is the likely cause of any warning on its trajectory's energy.", "known_errors": ["Against 15 barriers of small molecules on Ru, Rh, Ir and NiAl, derived from measurements (three are those of functionals that match molecular beams, one of them RPBE), the mean absolute error was 0.41 eV (46% of the mean size) in rev-vdW-DF2, 0.50 (55%) in r²SCAN+rVV10, 0.35 (39%) in optB88-vdW and 0.16 (18%) in RPBE. On average rev-vdW-DF2 put the 7 from the gas 0.56 eV (77%) too low, the 5 splittings on the surface 0.29 eV (31%) too low and the 3 recombinations 0.28 eV (22%) too high. In rev-vdW-DF2, 29 differences between them of over 0.2 eV (0.87 on average) were 58% off, and 86% had the right sign. So rev-vdW-DF2 missed our pass mark (0.2 eV and 25%, with differences under 50% off and 85% right in sign). RPBE met it. Trends between faces are barely tested. No measured case had a halogen, a precursor or a large ligand, or was on Mo or a silicide.", "In all 26 whole reactions that were checked against tabulated enthalpies (of metal halides, carbonyls and RuO₄), all four methods put the way from the gaseous precursor to the film too far uphill, by a mean 1.6 to 1.9 eV a molecule (47% to 57% of the mean size). Their spread doesn't show this error, and how it's shared among the steps is unknown.", "A random 162 steps were searched again on PET-MAD alone, about three times as hard and from another seed. In rev-vdW-DF2 its top was over 0.1 eV lower (about 14% of a typical barrier) in 24, and that much higher in 11. Only 10 of the lower ones were converged saddles that lead to the products, and those were at most 0.5 eV lower.", "As a test of the program alone, VASP made r²SCAN+rVV10 single points on the same structures for 1099 steps of smaller fragments without spin. Its barriers differed from our DFT code's by a mean 0.004 eV (0.6% of their mean size), and by at most 0.03."], "outcome": "The top is a saddle that was converged on DFT's forces, with a negative curvature along its mode. DFT relaxations from its two sides gave the structures before and after it. Those could stop at 0.05 eV/Å, so either may be a shelf and no true minimum.", "top_above_the_reactants_eV": {"rev-vdW-DF2": 0.19, "r²SCAN+rVV10": 0.25, "optB88-vdW": 0.17, "RPBE": 0.17, "range": "0.08 eV, 41% of their mean size (0.08 eV without RPBE)"}, "reaction_energy_eV": {"rev-vdW-DF2": -0.24, "r²SCAN+rVV10": -0.21, "optB88-vdW": -0.24, "RPBE": -0.3, "range": "0.09 eV, 36% of their mean size (0.03 eV without RPBE)", "signs": "agree"}, "rates": {"about": "By transition-state theory, at kT/h over the highest in free energy of the top and the two sides, with no tunnelling, diffusion or count of equivalent paths. Where two fragments meet, a constant is per site, and is to be multiplied by both coverages. The adsorbate's atoms vibrate harmonically on a rigid slab, with imaginary modes and those under 50 cm⁻¹ raised to that, which understates the entropy of what is loosely bound.", "°C": [200, 300, 400], "forward": {"rev-vdW-DF2_zero_point_change_to_the_top_eV": -0.03, "rev-vdW-DF2_prefactor_over_the_top_at_300_°C_per_s": "1.2e+13", "log10_rate_constant_per_s": {"rev-vdW-DF2": [11.3, 11.6, 11.9], "r²SCAN+rVV10": [10.6, 11.1, 11.4], "optB88-vdW": [11.5, 11.8, 12.0], "RPBE": [11.5, 11.8, 12.0], "range": [0.9, 0.7, 0.6], "range_without_RPBE": [0.9, 0.7, 0.6]}}, "backward": {"rev-vdW-DF2_zero_point_change_to_the_top_eV": -0.01, "rev-vdW-DF2_prefactor_over_the_top_at_300_°C_per_s": "2.1e+12", "log10_rate_constant_per_s": {"rev-vdW-DF2": [7.8, 8.6, 9.2], "r²SCAN+rVV10": [7.4, 8.3, 8.9], "optB88-vdW": [8.0, 8.8, 9.3], "RPBE": [7.3, 8.2, 8.8], "range": [0.7, 0.6, 0.5], "range_without_RPBE": [0.6, 0.5, 0.4]}}}, "in_rev-vdW-DF2": {"apart": {"Al(CH2CHCH2)(CH3)*": "Al to 2 Al and 2 Co; C to 1 Co (×3)", "Al(CH3)*": "Al to 2 Al and 2 Co", "CH2CHCH2*": "C to 1 Co (×3)"}, "along_the_path": {"before": {"eV_against_the_top_on_the_structures_mesh": -0.18, "parting_Al1–C2_Å": 2.48, "bonded": "Al to 2 Al and 2 Co; C to 1 Co (×3)"}, "top": {"eV_against_the_top_on_the_structures_mesh": 0.0, "parting_Al1–C2_Å": 3.43, "bonded": "Al to 3 Al and 1 Co; C to 1 Co (×3)"}, "after": {"eV_against_the_top_on_the_structures_mesh": -0.4, "parting_Al1–C2_Å": 4.52, "bonded": "Al to 2 Al and 2 Co; C to 1 Co (×3)"}}, "at_the_top": {"bonds_to_the_slab_Å": {"Al1–Co(s)": [2.15], "Al1–Al(s)": [3.1, 3.15, 3.17], "C2–Co(s)": [2.06], "C5–Co(s)": [2.12], "C7–Co(s)": [2.06]}, "own_bonds_Å": {"C2–C5": 1.47, "C5–C7": 1.43, "Al1–C10": 1.96}, "bader_charge_e": 0.42, "bader_charges_e": {"Al1": 1.67, "C2": -0.18, "C5": -0.16, "C7": -0.21, "C10": -0.75}, "work_function_eV": {"clean": 5.0, "with_it": 4.08}, "d_band_centre_of_the_bonded_atoms_when_clean_eV": -0.72, "largest_move_of_a_slab_atom_Å": 0.22, "wavenumbers_cm-1": "47i 48 69 84 108 110 128 132 273 308 373 418 488 621 626 633 659 745 887 898 927 977 991 1157 1169 1185 1341 1391 1393 1414 1431 2926 2935 2948 2964 2994 3016 3018 3050", "structure_Å": "Al1 0.00 0.00 1.94; C2 1.90 2.85 1.98; H3 1.04 3.40 2.39; H4 2.05 1.93 2.56; C5 3.12 3.67 1.92; H6 4.05 3.16 2.22; C7 3.13 5.10 1.99; H8 2.21 5.59 2.33; H9 4.04 5.58 2.37; C10 0.09 0.17 3.88; H11 1.10 -0.06 4.25; H12 -0.17 1.20 4.19; H13 -0.62 -0.52 4.37; Al(s) -0.84 2.24 -0.05; Al(s) -2.49 -0.05 -0.02; Al(s) 2.45 -0.08 -0.04; Co(s) -0.04 -0.11 -0.21; Co(s) 1.67 2.31 0.01; Co(s) 3.27 4.55 0.00"}}, "run_times": ["a search for a fragment's poses with the learned potential PET-MAD (77 atoms): 711 s on 16 vCPUs (AMD EPYC).", "a search for a step's saddles with the learned potential PET-MAD (77 atoms): 1,099 s on 16 vCPUs (AMD EPYC).", "rev-vdW-DF2 search for a saddle and its ends in our DFT code, with the learned potential PET-MAD choosing the steps, 2 runs (77 atoms): 373 to 411 s each on 16 vCPUs (AMD EPYC).", "rev-vdW-DF2 relaxation of a slab in our DFT code (64 atoms): 17 s on 16 vCPUs (AMD EPYC).", "rev-vdW-DF2 single point on a slab in our DFT code, with a search for lower electronic states, 3 runs (64 to 77 atoms): 11 to 538 s each on 16 vCPUs (AMD EPYC).", "r²SCAN+rVV10 single point on a slab in our DFT code, with a search for lower electronic states, 2 runs (64 to 77 atoms): 62 to 137 s each on 16 vCPUs (AMD EPYC).", "optB88-vdW single point on a slab in our DFT code, with a search for lower electronic states, 2 runs (64 to 77 atoms): 23 to 40 s each on 16 vCPUs (AMD EPYC).", "RPBE single point on a slab in our DFT code, with a search for lower electronic states, 2 runs (64 to 77 atoms): 15 to 27 s each on 16 vCPUs (AMD EPYC).", "searches for saddles and their ends with a learned potential, and not DFT (77 atoms): 28 s on one shared H100.", "rev-vdW-DF2 force constants of an adsorbate by finite differences in our DFT code, 3 runs (77 atoms): 294 to 393 s each on 16 vCPUs (AMD EPYC)."]}